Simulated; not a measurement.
{"formula": "HfPt6Al", "space_group": "P4/mmm", "property": "optical response and colour of a metal", "method": {"name": "r²SCAN", "program": "dft", "known_error": "In our tests on 21 metals, its reflectance near 633 nm missed the measured one by 4 percentage points in the median, but by 19 to 28 in copper, TiN and AuAl₂, and in an earlier test by 38 in VN."}, "notes": ["The spectrum is that of independent particles, without local fields or spin–orbit coupling. The free electrons' damping isn't calculated, but taken as 0.1 eV. The transitions between bands are smeared by 0.1 eV, and their lifetimes, which would smooth peaks and dips, are left out.", "A reflectance is a flat surface's at normal incidence, and the colour is that of its mirror reflection in daylight. They and ε are means over polarisations. The film is free-standing and has that mean ε, and the sunlight is AM1.5G. The sphere is far smaller than the wavelength, and a value for a range is a mean over photon energy. The dip is the lowest clear local minimum from 390 to 750 nm, and its place is only rough.", "The lowest plasmon is taken as the first energy at which ε₁ rises through zero with an ε₂ under 2, or under 5 if that zero is sharp. The strongest peak of energy loss can lie far higher. Over 8 eV ε₁ often grazes zero, so the plasmon can be many eV wide, and another zero could have counted. Its energy hasn't been tested against measurement."], "structure": {"cell": {"a": 3.961, "c": 7.856}, "sites": [["Hf", "1a", 0, 0, 0], ["Pt", "1c", 0.5, 0.5, 0], ["Pt", "1d", 0.5, 0.5, 0.5], ["Pt", "4i", 0, 0.5, 0.2552], ["Al", "1b", 0, 0, 0.5]], "relaxed_in": "r²SCAN", "starting_structure": "a calculated one from the Alexandria database"}, "values": {"unscreened_plasma_energy_of_free_electrons_eV": 3.55, "polarisation_of_plasmon_and_onset": "none, as they are those of the mean ε", "lowest_plasmon_eV": 21.39, "interband_onset_eV": null, "reflectance_percent": {"450 nm": 59, "550 nm": 55, "633 nm": 61, "650 nm": 62}, "permittivity_at_633_nm": {"ε1": 4.6, "ε2": 35}, "dip_in_reflectance": {"wavelength_nm": 520, "reflectance_percent": 54}, "interband_ε2": {"0.5 eV": 14, "0.75 eV": 22, "1 eV": 25, "1.25 eV": 25, "1.5 eV": 23, "2 eV": 33, "3 eV": 24, "5 eV": 10}, "colour_CIELAB": {"L*": 80, "a*": 5, "b*": -2, "C*": 5}, "sunlight_absorbed_by_an_opaque_piece_percent": 44, "daylight_through_a_10_nm_film_percent": 15, "width_of_hyperbolic_range_eV": 0.0, "absorption_of_a_small_sphere_in_water_um2_per_um3": {"400 to 700 nm": 8.6, "700 to 1350 nm": 2.8}, "mean_interband_ε2_from_800_to_2500_nm": 22}, "ground_state": {"method": "r²SCAN", "program": "dft", "energy_above_hull_meV_per_atom": 0, "magnetic_order": "none"}, "notes_on_the_results": {"notes": ["The free electrons' plasma energy is 3.55 eV (3.6 across c and 3.5 along c). The mean ε₁ first rises through zero at 0.56 eV, but with an ε₂ of 22 that is too damped to count as a plasmon. The lowest zero that is sharp, or has little loss, is the plasmon at 21.39 eV.", "Up to 8 eV, the mean ε₂ of the transitions between bands has local peaks of 43 at 1.8 eV and 31 at 2.8 eV. It is already over 1 at 0.3 eV, the lowest energy that is looked at, so no onset is given. A clear window, in which it stays under 1 just above the plasmon, is looked for only where the plasmon lies under 5 eV.", "At 633 nm, by axis, ε is 8.2 + 35i across c and −2.4 + 35i along c. Depending on the polarisation, it reflects 59% across c and 64% along c, a contrast of 4 points by the unrounded values.", "The absorption of a small sphere of it in water has no strong, clear peak between 0.5 and 5 eV, but rises to 53 μm² per μm³ by 5 eV. The sphere's plasmon needs ε₁ near −3.5 and a small ε₂.", "From 3.99 eV to 4.28 eV, ε₁ is negative for one polarisation and positive for another, and that is the widest of several such stretches. But to count as hyperbolic it has to be larger in size than ε₂ in both, and no such range is 0.05 eV wide. Within that stretch it comes nearest at 4.19 eV, where ε is −0.90 + 14i across c and 0.90 + 13i along c."]}, "run_times": {"this_property": ["r²SCAN single point with independent-particle optics (8 atoms, 486 k-points, 142 bands, k·p interpolation between the k-points): 2.0 min on 4 vCPUs (AMD EPYC)."]}}